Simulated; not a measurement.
{"formula": "Ba3SbN", "space_group": "P6_3/mmc", "property": "point defect", "of": {"defect": "interstitial N"}, "method": {"name": "r²SCAN+rVV10 supercell at one k-point, searched from several starting structures in PBEsol, relaxed in VASP, given its energies by single points in our DFT code, corrected for its size, and set against HSE06's band edges", "program": "VASP 6.6.1 for the supercells' structures, with our DFT code for their energies, our DFT code for the band edges and the permittivity, and pydefect 0.10.1 for the correction", "known_error": "This sort of defect wasn't checked systematically, but donors' levels deeper than 0.1 eV were 0.4 eV from measured ones on average, and anion vacancies' 0.6 eV; formation energies were 0.5 eV off for Schottky and Frenkel pairs, nearly all in halides, and a like calculation of neutral oxygen vacancies was 0.8 eV off. All those tests but the oxygen vacancies' had VASP's energies for the supercells, and not our DFT code's. The cells weren't relaxed again in our DFT code, which would usually change the energies only slightly. A capture's relaxation and emission peak are more sensitive to that."}, "notes": ["Charges from +3 to −3 were calculated, in a supercell of 50 atoms whose images lie 10.0 Å apart. There, at one mean-value k-point, away from Γ, VASP relaxed 23 defect structures with PBEsol, and then, with r²SCAN+rVV10, the best at each charge that the defect held. A relaxation stops, often at its first step in the second functional, once it is predicted to gain under 4 meV more in the first or 8 meV in the second, and that gain is counted. One that runs out of steps may have up to 50 meV left. The size correction (after Kumagai and Oba) uses a static permittivity of 25 to 49 by axis.", "N₂ is taken as no richer than at 1000 K and 1 bar, and all else is at 0 K.", "The remaining notes are on the crystal's structure and ground state.", "Without spin–orbit coupling, a narrow gap in r²SCAN+rVV10 of a compound of Sb, Te, Hg or Tl can be too wide as well as too narrow."], "caution": "Some of these results are doubtful; see the notes after them.", "structure": {"cell": {"a": 7.529, "c": 6.627}, "sites": [["Ba", "6h", 0.8396, 0.6792, 0.25], ["Sb", "2c", "1/3", "2/3", 0.25], ["N", "2a", 0, 0, 0]], "relaxed_in": "r²SCAN+rVV10", "starting_structure": "a calculated one from the Materials Project"}, "values": {"host_band_gap_eV": 1.43, "stable_charges": [2, 1, 0, -1], "transition_levels": [{"charges": "+2/+1", "above_valence_band_eV": 0.26, "below_conduction_band_eV": 1.17}, {"charges": "+1/0", "above_valence_band_eV": 0.56, "below_conduction_band_eV": 0.87}, {"charges": "0/-1", "above_valence_band_eV": 0.82, "below_conduction_band_eV": 0.61}], "formation_energy_with_fermi_level_at_valence_band_top_eV": {"+3": 0.6, "+2": 0.39, "+1": 0.65, "0": 1.21, "-1": 2.03}, "formation_energy_with_fermi_level_in_mid_gap_eV": 1.21, "growth_for_these_energies": {"favours_the_defect": "most", "chemical_potentials_from_elements_at_0_K_eV": {"N": -1.03}, "in_equilibrium_with": ["N₂ gas at 1000 K and 1 bar"]}, "opposite_growth": {"chemical_potentials_from_elements_at_0_K_eV": {"N": -2.3}, "in_equilibrium_with": ["elemental Ba", "solid Ba₅Sb₃ from the Materials Project"], "adds_to_formation_energy_eV": 1.27}, "unpaired_electrons": {"+2": 1, "+1": null, "0": 1, "-1": 0}, "capture_of_a_carrier": {"charge_before": -1, "captures": "hole", "zero_phonon_line_eV": 0.82, "relaxation_energy_eV": 0.38, "mean_phonon_energy_meV": 83, "huang_rhys_factor": null, "classical_barrier_to_nonradiative_capture_eV": 0.13, "emission_peak_if_radiative_eV": 0.44, "emission_width_at_300_K_eV": 0.43}}, "ground_state": {"method": "r²SCAN+rVV10", "program": "our DFT code", "energy_above_hull_meV_per_atom": 0, "magnetic_order": "none"}, "notes_on_the_results": {"notes": ["Aligned by the mean electrostatic potential, HSE06's valence-band top lies 0.28 eV below r²SCAN+rVV10's, and its conduction-band bottom 0.24 eV above r²SCAN+rVV10's, whose gap is 0.92 eV with the supercell's settings. These values leave out spin–orbit coupling, which narrows the ground state's gap by 0.09 eV. Unless it is said below, a deep level stays put while those edges move, so its depth changes by that edge's shift.", "The formation energies and levels are from single points in our DFT code with r²SCAN+rVV10, at the same k-point, on the structures that VASP relaxed: the perfect cell's and the defect's at charges of +3, +2, +1, 0 and −1, and also as the trapped hole distorts it. The elements' energies are our DFT code's too, as the chemical potentials are. The structures, the spins, the orbitals that decide which states count and the relaxation that follows a capture are VASP's. So are r²SCAN's own gap and band edges above.", "At a charge of −1, it has 1 N at 1.37 Å. At a charge of 0, with one unpaired electron and 69% of the atoms' spin on two N, it has 1 N at 1.33 Å. At a charge of +1, with two unpaired electrons and 75% of the atoms' spin on two N, it has 1 N at 1.29 Å. At a charge of +2, with one unpaired electron and 74% of the atoms' spin on two N, it has 1 N at 1.20 Å.", "From its element at 0 K, whatever else that would form, it costs 1.03 eV less.", "At a charge of −1 the defect can capture a hole from the valence-band top, which frees 0.82 eV. The atoms then move, by 2.9 amu^½ Å in mass-weighted distance, and give 0.38 eV to phonons, so the emission peaks at 0.44 eV. Of that relaxation, 0.13 eV is the correction for the cell's size, mostly for the ions' polarisation beyond it. The motion and its forces are only those within the cell. By the forces that set off that motion, the phonons' mean energy is 83 meV, and so the Huang–Rhys factor is 4.5. That makes the band 0.42 eV wide at half its height in the cold, and 0.43 eV at 300 K. The two states' parabolas cross 0.13 eV up, which is the classical barrier to capture without light. Any error in HSE06's gap passes into these energies. Stiff modes rule the phonons' mean energy, and far softer ones the atoms' motion, so that Huang–Rhys factor can't be trusted. In our tests in GaN, this method's emission peaks were 0.15 to 0.9 eV too low.", "The spin isn't settled, since with no unpaired electrons the charge of +1 lies only about 0.14 eV higher than with two. That near the valence-band top, and at so high a charge, (+2/+1) may not lie in the gap at all, given the error of the correction for the cell's size.", "At a charge of +3, where it isn't stable, the last carriers may be the band's own, which only so small a cell holds near the defect. The level (+2/+1) lies inside r²SCAN's own valence band, and would leave the gap if it moved with that edge to HSE06's. Each charge's spin was chosen at a k-point that splits degenerate levels, and in PBEsol unless another came close there, so a higher one may be the true one. Only its likeliest places were calculated, so a lower one may have been missed. Only the nearest neighbours are listed, so longer bonds may be left out.", "The remaining notes are on the crystal's structure and ground state.", "Learned potentials relaxed some other structures of this formula and put them higher, and DFT didn't calculate them, so one may still be lower."]}, "run_times": {"this_property": ["Our DFT code, r²SCAN single point, 2 runs (10 atoms): 8 s (36 k-points) and 11 s (150 k-points) on 4 vCPUs.", "Our DFT code, r²SCAN single point with band energies, 2 runs (10 atoms, 36 k-points): 10 s (bands at 3 k-points) and 16 s (bands at 40 k-points) on 4 vCPUs (AMD EPYC).", "Our DFT code, HSE06 single point with band energies (10 atoms, 4×4×4 k-mesh, bands at 2 k-points): 89 s on 16 vCPUs (AMD EPYC).", "Our DFT code, r²SCAN single point with band energies (10 atoms, 80 k-points, bands at 4 k-points): 9 s on 4 vCPUs (AMD EPYC).", "Our DFT code, r²SCAN DFPT Γ-point phonons, permittivity and Born charges with their ground state (10 atoms, 80 k-points, 252-point k-mesh for the density and further k-points of its own for the field's response): 62 s on 16 vCPUs (AMD EPYC).", "pydefect, finite-size charge corrections, 34 runs: 2 to 3 s each on 4 vCPUs, summing to 78 s.", "Our DFT code, r²SCAN+rVV10 single point, 7 runs (1 k-point): from 17 s (50 atoms) to 2.8 min (51 atoms, spin-polarised, charged cell) on 4 vCPUs (Intel Xeon), summing to 12 min.", "Our DFT code, r²SCAN+rVV10 single point with band energies, 2 runs (10 atoms, 80 k-points): 8 s (bands at 4 k-points) and 31 s (bands at 15 k-points) on 4 vCPUs (Intel Xeon).", "Its runs, timed or not, include those on the perfect crystal, and any on an element, but not those behind its hull of competing phases."]}}